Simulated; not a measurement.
{"fragment": "BH2", "formula": "BH2", "face": "Rh(100)", "about": "Part of a network of reactions for the thermal atomic layer deposition of Rh on itself. The slab was cut from the crystal at rev-vdW-DF2's lattice (a = 3.811 Å), and is 7.6 Å thick, with its lowest 60% of atoms held. In rev-vdW-DF2 its surface energy is 14% above that of the lowest face that was tried, (111). In rev-vdW-DF2's tests of this slab with Cl, CO and an adatom, a finer k-mesh than the energies' moved an energy of adsorption by up to 0.01 eV (0.6%), a wider cell (where the site was the same) by 0.007 eV (0.4%), and more held layers by 0.02 eV (1.1%), where the percentages are of those energies' mean size.", "method": "Plane-wave PAW DFT. rev-vdW-DF2 made the structures and vibrations, from starts that learned potentials proposed, and r²SCAN+rVV10, optB88-vdW and RPBE are single points on those structures. optB88-vdW is close kin to rev-vdW-DF2, so their agreement shows little, and RPBE has no dispersion, so it binds large fragments too weakly. A star marks what is adsorbed. Each fragment is alone in its cell on a clean face, where a film that grows is crowded and rough. Energies are electronic, with no zero-point energy unless they say so. The slab is Rh80, with its lowest 48 atoms held, in a cell of 1.16 nm² by 22.5 Å, with a dipole correction. Its k-mesh is 2×2 shifted for structures and 3×3 for energies, which are extrapolated from a Gaussian smearing of 0.2 eV. Each energy had a search for lower electronic states. rev-vdW-DF2's also tested for a magnet, and the other methods have spin only where it found one. Free molecules and solids were relaxed in rev-vdW-DF2 too, in cells and meshes of their own, and each method has one cutoff for them and the slab. Atoms count as bonded within 1.22 times the sum of their covalent radii plus 0.1 Å, and hollows of different stacking aren't told apart. Wavenumbers are with the slab held still, so by the reduced mass the stretch of a bond to one of its atoms is too low, by up to about half where that atom is much the lighter.", "search": "The learned potential PET-MAD relaxed 32 starts, which were made by docking it at random sites. It then tried 16 changes to the lowest. Another learned potential relaxed 96 more starts. DFT relaxed 3 of the proposed structures.", "known_errors": ["Against 9 binding energies of H, O and small molecules on Ru, Rh and Ir, derived from measurements, the mean absolute error was 0.33 eV (29% of the mean size) in rev-vdW-DF2, 0.49 (43%) in r²SCAN+rVV10, 0.33 (29%) in optB88-vdW and 0.29 (25%) in RPBE. In rev-vdW-DF2, all of them were too strong. RPBE's error is mostly that of NH₃ and two alkanes, which it binds too weakly or not at all. In rev-vdW-DF2, 7 differences between them of over 0.2 eV (0.61 on average) were 25% off, and 100% had the right sign. So rev-vdW-DF2 missed our pass mark (0.2 eV and 25%, with differences under 50% off and 85% right in sign). Trends between faces are barely tested. No measured case had a halogen, a precursor or a large ligand, or was on Mo or a compound.", "A random 75 early fragments were searched again, about three times as hard and from another seed. In rev-vdW-DF2 that found a state over 0.1 eV lower (3% of a mean formation energy) in 6 of them, by at most 0.8 eV. The larger ones among them had had about 50 to 65 starts on PET-MAD, where later ones have 112."], "first_starts_that_became_something_else_on_PET-MAD": {"B* + 2 H*": 21, "BH* + H*": 9}, "formation_energy_eV": {"reaction": "BH3(g) → BH2* + 0.5 H2(g)", "rev-vdW-DF2": -2.79, "r²SCAN+rVV10": -3.18, "optB88-vdW": -2.46, "RPBE": -2.23, "range": "0.95 eV, 36% of their mean size (0.72 eV without RPBE)", "signs": "agree"}, "in_rev-vdW-DF2": {"bonded": "B to 5 Rh; H to 2 Rh (×2)", "bonds_to_the_slab_Å": {"B1–Rh(s)": [2.06, 2.06, 2.06, 2.06, 2.33], "H2–Rh(s)": [1.85, 1.85], "H3–Rh(s)": [1.85, 1.85]}, "own_bonds_Å": {"B1–H2": 1.49, "B1–H3": 1.49}, "bader_charge_e": 0.05, "bader_charges_e": {"B1": 0.38, "H2": -0.16, "H3": -0.17}, "work_function_eV": {"clean": 5.37, "with_it": 5.38}, "d_band_centre_of_the_bonded_atoms_when_clean_eV": -1.81, "largest_move_of_a_slab_atom_Å": 0.17, "wavenumbers_cm-1": "230 415 551 561 582 659 667 1289 1302", "poses_and_their_eV_above_it_on_the_structures_mesh": [["B to 5 Rh; H to 2 Rh (×2)", 0.0], ["B to 5 Rh; H to 1 Rh (×2)", 0.06]], "structure_Å": "B1 0.00 0.00 0.52; H2 0.00 -1.28 1.28; H3 0.00 1.27 1.28; Rh(s) 0.00 0.00 -1.81; Rh(s) 1.43 -1.43 0.12; Rh(s) 1.43 1.43 0.12; Rh(s) -1.43 -1.43 0.12; Rh(s) -1.43 1.43 0.12"}, "run_times": ["a search for a fragment's poses with the learned potential PET-MAD (83 atoms): 308 s on 16 vCPUs (AMD EPYC).", "relaxations with a learned potential, and not DFT (83 atoms): 21 s on one shared H100.", "rev-vdW-DF2 relaxation of a slab, 4 runs (80 to 83 atoms): 67 to 249 s each on 16 vCPUs (AMD EPYC, Intel Xeon).", "rev-vdW-DF2 single point on a slab, with a search for lower electronic states, 3 runs (80 to 83 atoms): 26 to 531 s each on 16 vCPUs (AMD EPYC).", "r²SCAN+rVV10 single point on a slab, with a search for lower electronic states, 2 runs (80 to 83 atoms): 309 to 353 s each on 16 vCPUs (Intel Xeon).", "optB88-vdW single point on a slab, with a search for lower electronic states, 2 runs (80 to 83 atoms): 48 to 98 s each on 16 vCPUs (AMD EPYC, Intel Xeon).", "RPBE single point on a slab, with a search for lower electronic states, 2 runs (80 to 83 atoms): 41 to 74 s each on 16 vCPUs (AMD EPYC, Intel Xeon).", "rev-vdW-DF2 force constants of an adsorbate by finite differences in the DFT code (83 atoms): 540 s on 16 vCPUs (Intel Xeon)."]}